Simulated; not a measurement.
{"formula": "CaSi2O5", "space_group": "P-1", "property": "band gap under pressure", "method": {"name": "r²SCAN, from cells of slightly less and more volume with the shape and atoms relaxed, at 0 K", "program": "dft", "known_error": "In our tests of r²SCAN on nine mostly stiff crystals without moments, the gap's dE/d ln V was on average 1.0 eV from the measured one and its dE/dP 7 meV per GPa, though a soft crystal's error per GPa can be many times that."}, "notes": ["The remaining notes are on the crystal's structure and ground state.", "The measured crystal that matches it was made under high pressure, and may be only metastable at normal pressure.", "The gap in r²SCAN is typically 20 to 30% too narrow, by our tests."], "values": {"gap_slope_with_pressure_meV_per_GPa": 64.2, "gap_slope_with_log_volume_eV": -7.59, "least_direct_gap_slope_with_log_volume_eV": -7.8, "hydrostatic_bulk_modulus_GPa": 118}, "measured": ["Measured on CaSi2O5 (titanite A2/a, C2/c): bulk modulus 178.2 GPa (isothermal, A2/a phase stable above about 0.2 GPa, K' fixed at 4, high-pressure X-ray diffraction).", "Measured on CaSi2O5 (C2/c): bulk modulus 178.2 GPa (single crystal, single-crystal X-ray diffraction to 5.9 GPa)."], "structure": {"cell": {"a": 6.52, "b": 7.243, "c": 7.55, "alpha": 69.52, "beta": 81.63, "gamma": 84.79}, "sites": [["Ca", "2i", 0.113, 0.5291, 0.2135], ["Ca", "2i", 0.3181, 0.9587, 0.3202], ["Si", "1a", 0, 0, 0], ["Si", "1h", 0.5, 0.5, 0.5], ["Si", "2i", 0.158, 0.1841, 0.5785], ["Si", "2i", 0.3, 0.7468, 0.778], ["Si", "2i", 0.3739, 0.3016, 0.93], ["O", "2i", 0.0251, 0.8478, 0.2418], ["O", "2i", 0.0696, 0.199, 0.3869], ["O", "2i", 0.1204, 0.8054, 0.9339], ["O", "2i", 0.2167, 0.4961, 0.9002], ["O", "2i", 0.2496, 0.3998, 0.5386], ["O", "2i", 0.2536, 0.1003, 0.9853], ["O", "2i", 0.3263, 0.9984, 0.6338], ["O", "2i", 0.3846, 0.6893, 0.5809], ["O", "2i", 0.4499, 0.6573, 0.2553], ["O", "2i", 0.4778, 0.2761, 0.1231]], "relaxed_in": "r²SCAN", "starting_structure": "a measured one from the Crystallography Open Database"}, "ground_state": {"method": "r²SCAN", "program": "dft", "energy_above_hull_meV_per_atom": 62, "band_gap_eV": 5.86, "magnetic_order": "none"}, "notes_on_the_results": {"notes": ["With 2% less and more volume (steps of 0.02 in ln V), and the shape and atoms relaxed, the pressure changes by +2.44 and −2.28 GPa, which is a bulk modulus of 118 GPa. Each 1% of volume changes a by 0.62%, b by 0.18% and c by 0.26%, and the angles too.", "The r²SCAN gap changes by +155 meV when squeezed and by −148 meV when stretched, so dE/d ln V is −7.59 eV and dE/dP is 64.2 meV per GPa.", "The least direct gap changes by +159 meV when squeezed and by −153 meV when stretched, so its dE/d ln V is −7.80 eV and its dE/dP is 66.0 meV per GPa."]}, "run_times": {"this_property": ["r²SCAN relaxation in a fixed cell, 9 runs (32 atoms, 120 k-points): from 33 s (3 steps) to 3.0 min (8 steps) on 16 vCPUs, summing to 15 min.", "r²SCAN single point with band energies, 3 runs (32 atoms, 36 k-points, bands at 78 k-points): 10 to 12 s each on 16 vCPUs (AMD EPYC), summing to 34 s.", "Together these used 4.1 vCPU-hours."]}}